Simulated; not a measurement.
{"formula": "NiRh2", "space_group": "Pmmm", "property": "magnetic ground state among collinear orders", "method": {"name": "r²SCAN", "program": "dft", "known_error": "On metals of V to Ni other than oxides and halides in our tests, it told rightly whether a magnet has a net moment or is an antiferromagnet in 82 of 96, made strong magnets' net moments 14% too large on average, and gave moments to 13 of 22 that have no magnetic order. Its competing phases and elements may have used any of our builds. Put on one zero, their energies agreed within 0.13 meV per atom in nine of ten, but about one magnetic run in fifty ended in another state."}, "notes": ["The moments are spins alone, and a site's is that within a sphere whose radius is about 0.4 of its atom's shortest bond.", "A label such as Rh2 counts that element's sites, in the structure's order.", "Plain r²SCAN's moments in the antiferromagnetic metals that we tested were about right where the measured ones are large, but 1 to 2 μB too high where those are about 2 μB or less. Plain r²SCAN also gives moments, small or large, to many metals that have no magnetic order."], "caution": "Some of these results are doubtful; see the notes after them.", "structure": {"cell": {"a": 2.651, "b": 3.696, "c": 7.887}, "sites": [["Ni", "2q", 0, 0, 0.3397], ["Rh", "1a", 0, 0, 0], ["Rh", "1h", 0.5, 0.5, 0.5], ["Rh", "2t", 0.5, 0.5, 0.1726]], "relaxed_in": "r²SCAN", "starting_structure": "a calculated one from the Alexandria database"}, "values": {"magnetic_order": "antiferromagnetic", "kind_of_order_is_decided_in_this_method": false, "net_moment_μB_per_formula_unit": 0.0, "site_moments_μB": {"Ni": [0.95, -0.95], "Rh2": [0.86, -0.86], "Rh3": [0.44, -0.44]}, "list_of_orders": [{"order": "parallel spins", "energy_meV_per_magnetic_atom": 0}, {"order": "the ground state's order (spins opposed in none of the Ni–Ni pairs at 2.54 Å, none at 2.65 Å, all of the Rh3–Rh3 pairs at 2.72 Å, none of the Ni–Ni pairs at 3.69 Å, none at 5.30 Å and all at 5.35 Å)", "energy_meV_per_magnetic_atom": 0.4}, {"order": "spins opposed in all of the Ni–Ni pairs at 2.54 Å, all at 2.65 Å, all at 3.69 Å, none at 5.30 Å and none at 5.35 Å (0.7 μB on Ni and no moment on Rh)", "energy_meV_per_magnetic_atom": 33}]}, "ground_state": {"method": "r²SCAN", "program": "dft", "energy_above_hull_meV_per_atom": 38}, "notes_on_the_results": {"notes": ["By their coarse meshes of k-points, the list's energies can be several meV off.", "The magnetic order is undecided, since the lowest states are too close to rank with confidence. One of them has a net moment of 1.6 μB per formula unit, and the values are for another. Spins are parallel out to 5.30 Å, and opposed in all of the Ni–Ni pairs at 5.36 Å and in none of the Ni–Rh2 pairs at 5.84 Å. That leaves out the Rh atoms with smaller moments. The spins form (001) layers 1.3 to 5.4 Å apart, three up and three down.", "This is the lowest state found from 19 collinear starts. The list's distances and energies, per magnetic atom, are from rougher runs with fewer k-points, on the structure relaxed from parallel spins. With the two compared states relaxed and with the full k-points, this state lies 3.3 meV per magnetic atom below parallel spins. The list leaves out further states, from +38 up. The atoms that count as magnetic here are all of the Ni and 1/4 of the Rh.", "The ground state leaves out spin–orbit coupling, which is strong on Rh, and can change or remove the moments, and with them the order and any gap."]}}